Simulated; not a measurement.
{"formula": "La3Rh4In7", "space_group": "C2/m", "property": "orbital make-up of the electronic states", "method": {"name": "r²SCAN, with Löwdin's projections of the states", "program": "our DFT code", "known_error": "In our tests on 61 crystals, our DFT code and VASP agreed within 0.05 eV on a centre and 1 point on a share nine times in ten, but another choice of orbitals often changes a share by 10 to 60% of itself, and typically moves a centre by 0.1 eV, or by 0.3 for an early metal's d and 0.7 for a metal's p."}, "notes": ["Our DFT code projects the states on free atoms' orbitals, made orthogonal by Löwdin's method, and our own script averages over energy, so counts and shares are approximate.", "A shell's centre is the mean energy of the middle 80% of its filled states, over all its element's atoms, and its marks are the means around their 10% and 90% points. Its count includes its share of the bonds, so a formally empty shell has one too.", "Energies are from the Fermi level, and states are counted down to −12 eV, or −17 for La 5d, In 5s and In 5p. A shell may have gaps between its marks, so its centre is a mean and needn't be a level. Weight in a distant band can pull a mark far out, and the centre too.", "Densities of states are of both spins, and are converged to about 5%, except beside narrow peaks and in dips. Those at the Fermi level are averaged over about 0.1 eV, so beside a steep edge they take in its tail.", "The rest of the states lies in shells that aren't named, such as most elements' outer s, or in no orbital, as between the atoms. Most metals' empty p shells aren't projected on, so their neighbours' counts and shares take in part of that weight.", "The d shell of La is wide enough to take in part of the neighbours' states, so its weight in the filled states and at the Fermi level can be too high.", "The f shell of La is empty in the free atom, so its count is mixed in from other states, and its weight in the filled states and at the Fermi level depends much on the projection.", "These states are calculated without spin–orbit coupling, which would split In 5p."], "values": {"filled_shells": {"La 5d": {"electrons_per_atom": 2.1, "centre_eV": -2.34, "lower_mark_eV": -5.9, "upper_mark_eV": -0.3}, "La 4f": {"electrons_per_atom": 0.2, "centre_eV": -1.44, "lower_mark_eV": -3.5, "upper_mark_eV": -0.2}, "Rh 4d": {"electrons_per_atom": 8.5, "centre_eV": -2.04, "lower_mark_eV": -3.3, "upper_mark_eV": -1.0}, "In 5s": {"electrons_per_atom": 1.1, "centre_eV": -5.75, "lower_mark_eV": -8.0, "upper_mark_eV": -2.0}, "In 5p": {"electrons_per_atom": 1.9, "centre_eV": -2.74, "lower_mark_eV": -6.4, "upper_mark_eV": -0.4}}, "states_at_the_fermi_level_per_eV_per_atom": 0.5, "mean_states_per_eV_per_atom_in_ranges_from_the_fermi_level": {"−1.5 to 0 eV": 0.69, "−0.3 to 0 eV": 0.61, "0 to 0.3 eV": 0.48, "0 to 1.5 eV": 0.51}, "shares_at_the_fermi_level_percent": {"In 5p": 36, "Rh 4d": 27, "La 5d": 23, "In 5s": 5, "La 4f": 3, "the rest": 6}, "states_at_the_fermi_level_per_eV_per_atom_of_its_element": {"La 5d": 0.53, "La 4f": 0.079, "Rh 4d": 0.48, "In 5s": 0.048, "In 5p": 0.36}}, "structure": {"cell": {"a": 16.508, "b": 4.506, "c": 10.056, "beta": 121.94}, "sites": [["La", "2a", 0, 0, 0], ["La", "4i", 0.3082, 0, 0.2955], ["Rh", "4i", 0.1108, 0, 0.8385], ["Rh", "4i", 0.3317, 0, 0.7177], ["In", "2c", 0, 0, 0.5], ["In", "4i", 0.1616, 0, 0.4283], ["In", "4i", 0.3167, 0, 0.9727], ["In", "4i", 0.4925, 0, 0.7141]], "relaxed_in": "r²SCAN", "starting_structure": "a calculated one from the Alexandria database"}, "ground_state": {"method": "r²SCAN", "program": "our DFT code", "energy_above_hull_meV_per_atom": 58, "magnetic_order": "none"}, "notes_on_the_results": {"notes": ["Within 1.5 eV of the Fermi level the density of states, per eV and atom and averaged over about 0.1 eV, is highest (1.05) at the lower end of that range. Within 1.5 eV of the Fermi level it is lowest (0.45) at +0.90 eV."]}, "run_times": {"this_property": ["Our DFT code, r²SCAN single point with density of states (14 atoms, 9×9×9 k-mesh, 16×16×16 k-mesh for the density of states): 3.9 min on 16 vCPUs (AMD EPYC)."]}}